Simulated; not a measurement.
{"formula": "Sc5Mg2Ni2Au", "space_group": "P4/mbm", "property": "electric field gradients and quadrupole couplings", "method": {"name": "r²SCAN", "program": "our DFT code", "known_error": "These runs use's own PAW data, which differ from the ground state's."}, "notes": ["The gradients are for atoms at rest. Vzz is the tensor's principal value of largest size. A coupling is the size of eQVzz/h, for the isotope's tabulated quadrupole moment Q (Stone, IAEA, INDC(NDS)-0833, 2021). A site's number counts its element's sites in the structure's order.", "Spin–orbit coupling is left out, which can move the gradients at and beside Au. In our tests it moved some heavy elements' by next to nothing, and Bi's in Bi₂Se₃ by over half."], "caution": "Some of these results are doubtful; see the notes after them.", "structure": {"cell": {"a": 11.009, "c": 3.31}, "sites": [["Sc", "2c", 0, 0.5, 0.5], ["Sc", "8j", 0.0711, 0.2043, 0.5], ["Mg", "4g", 0.1741, 0.6741, 0], ["Ni", "4g", 0.3697, 0.8697, 0], ["Au", "2a", 0, 0, 0]], "relaxed_in": "r²SCAN", "starting_structure": "a calculated one from the Alexandria database"}, "values": {"sites": {"Sc1": {"Vzz_1e21_V_per_m2": 3.66, "asymmetry": 0.82, "isotope": "45Sc", "quadrupole_coupling_size_MHz": 19.5, "highest_NQR_line_MHz": 3.87}, "Sc2": {"Vzz_1e21_V_per_m2": 3.21, "asymmetry": 0.74, "isotope": "45Sc", "quadrupole_coupling_size_MHz": 17.1, "highest_NQR_line_MHz": 3.44}, "Mg": {"Vzz_1e21_V_per_m2": 0.58, "asymmetry": 0.79, "isotope": "25Mg", "quadrupole_coupling_size_MHz": 2.79, "highest_NQR_line_MHz": 0.763}, "Ni": {"Vzz_1e21_V_per_m2": 5.4, "asymmetry": 0.93, "isotope": "61Ni", "quadrupole_coupling_size_MHz": 21.1, "highest_NQR_line_MHz": 12.0}, "Au": {"Vzz_1e21_V_per_m2": 11.6, "asymmetry": 0.0, "Vzz_axis": "along c", "isotope": "197Au", "quadrupole_coupling_size_MHz": 154, "highest_NQR_line_MHz": 76.8}}}, "ground_state": {"method": "r²SCAN", "program": "our DFT code", "energy_above_hull_meV_per_atom": 16, "magnetic_order": "none"}, "notes_on_the_results": {"notes": ["By Löwdin's projections in our DFT code, Au's d orbitals hold 9.59 electrons, and dxy + dx²−y² − (dxz + dyz)/2 − dz² is −0.01, with z along the axis of Vzz. These counts move charge from anions to cations, so they compare only between sites with like neighbours, and to about 0.03 electron. A positive imbalance makes Vzz more positive, but uneven p orbitals, which aren't counted, often outweigh it.", "The gradient at Au is less sure than the known error says. Those of linear gold(I) were 11 to 38% too small, and those of square-planar gold(III) up to 1.9 mm/s off, most of all where the measured one is near zero.", "The gradient at Ni is less sure than the known error says. In our repeats of gradients over 0.3 × 10²¹ V/m² that passed our other checks, our DFT code's and VASP's sizes differed by over a quarter at 17 of 48 sites of Ni, against 4% of the sites of most other elements.", "At Sc1, Sc2, Mg and Ni, a coarser mesh of k-points may change the gradient by up to a quarter, or by 0.04 × 10²¹ V/m² where it is small.", "Where the asymmetry is near 1, Vzz's sign and axis say little."]}, "run_times": {"this_property": ["Our DFT code, r²SCAN single point with electric field gradients (20 atoms, 500 k-points): 1.9 min on 4 vCPUs (Intel Xeon).", "Our DFT code, r²SCAN single point with electric field gradients on a coarser k-mesh as a check (20 atoms, 256 k-points): 2.5 min on 4 vCPUs (Intel Xeon).", "Our DFT code, r²SCAN single point (20 atoms, 256 k-points): 43 s on 16 vCPUs (Intel Xeon).", "Together these used 29 vCPU-minutes."]}}